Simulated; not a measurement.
{"step": "CH2CHCC* → CHCHCC* + H*", "face": "RuAl(110)", "about": "Part of a network of reactions for the thermal atomic layer deposition of RuAl on itself. The slab was cut from the crystal at rev-vdW-DF2's lattice (a = 2.993 Å), and is 6.3 Å thick, with its lowest 50% of atoms held and Al and Ru outermost. In rev-vdW-DF2 its surface energy is 42% above that of the lowest face that was tried, (100), at chemical potentials midway between those of the film's equilibria with its two neighbouring solids. In rev-vdW-DF2's tests of this slab with Cl, CO and an adatom, a finer k-mesh than the energies' moved an energy of adsorption by up to 0.007 eV (0.4%), a wider cell (where the site was the same) by 0.01 eV (0.6%), and more held layers by 0.05 eV (2.7%), where the percentages are of those energies' mean size. The clean slab has no moment in rev-vdW-DF2, but r²SCAN+rVV10 has a magnetic state that is 1 meV an atom lower, which isn't used.", "method": "Plane-wave PAW DFT in our DFT code. rev-vdW-DF2 made the structures and vibrations, from starts that learned potentials proposed, and r²SCAN+rVV10, optB88-vdW and RPBE are single points on those structures. optB88-vdW is close kin to rev-vdW-DF2, so their agreement shows little, and RPBE has no dispersion, so it binds large fragments too weakly. A star marks what is adsorbed. Each fragment is alone in its cell on a clean face, where a film that grows is crowded and rough. Energies are electronic, with no zero-point energy unless they say so. The slab is Al32Ru32, with its lowest 32 atoms held, in a cell of 1.01 nm² by 22.5 Å, with a dipole correction. Its k-mesh is 2×2 shifted for structures and 3×3 for energies, which are extrapolated from a Gaussian smearing of 0.2 eV. Each energy had a search for lower electronic states. rev-vdW-DF2's also tested for a magnet, and the other methods have spin only where it found one. Wavenumbers are with the slab held still, so by the reduced mass the stretch of a bond to one of its atoms is too low, by up to about half where that atom is much the lighter. Reactants and products are each at their lowest found, and apart, from runs that aren't among those timed here. Atoms count as bonded within 1.22 times the sum of their covalent radii plus 0.1 Å, and hollows of different stacking aren't told apart.", "search": "The learned potential PET-MAD began 18 scans and 40 guesses with the bonds half made, and refined the lowest, which it also tried at 24 other places. Another learned potential climbed from 32 copies of the lowest tops. DFT tried 4 of the lowest paths, and a lower one may exist. Moves between sites and conformers are taken to be faster than the step. One calculator jumped between all these structures, which is the likely cause of any warning on its trajectory's energy.", "known_errors": ["Against 15 barriers of small molecules on Ru, Rh, Ir and NiAl, derived from measurements (three are those of functionals that match molecular beams, one of them RPBE), the mean absolute error was 0.41 eV (46% of the mean size) in rev-vdW-DF2, 0.50 (55%) in r²SCAN+rVV10, 0.35 (39%) in optB88-vdW and 0.16 (18%) in RPBE. On average rev-vdW-DF2 put the 7 from the gas 0.56 eV (77%) too low, the 5 splittings on the surface 0.29 eV (31%) too low and the 3 recombinations 0.28 eV (22%) too high. In rev-vdW-DF2, 29 differences between them of over 0.2 eV (0.87 on average) were 58% off, and 86% had the right sign. So rev-vdW-DF2 missed our pass mark (0.2 eV and 25%, with differences under 50% off and 85% right in sign). RPBE met it. Trends between faces are barely tested. No measured case had a halogen, a precursor or a large ligand, or was on Mo or a silicide.", "A random 162 steps were searched again on PET-MAD alone, about three times as hard and from another seed. In rev-vdW-DF2 its top was over 0.1 eV lower (about 14% of a typical barrier) in 24, and that much higher in 11. Only 10 of the lower ones were converged saddles that lead to the products, and those were at most 0.5 eV lower.", "As a test of the program alone, VASP made r²SCAN+rVV10 single points on the same structures for 1099 steps of smaller fragments without spin. Its barriers differed from our DFT code's by a mean 0.004 eV (0.6% of their mean size), and by at most 0.03."], "outcome": "The top is a saddle that was converged on DFT's forces, with a negative curvature along its mode. DFT relaxations from its two sides gave the structures before and after it. Those could stop at 0.05 eV/Å, so either may be a shelf and no true minimum.", "top_above_the_reactants_eV": {"rev-vdW-DF2": 0.21, "r²SCAN+rVV10": 0.22, "optB88-vdW": 0.25, "RPBE": 0.23, "range": "0.04 eV, 18% of their mean size (0.04 eV without RPBE)"}, "reaction_energy_eV": {"rev-vdW-DF2": -0.31, "r²SCAN+rVV10": -0.4, "optB88-vdW": -0.28, "RPBE": -0.29, "range": "0.12 eV, 38% of their mean size (0.12 eV without RPBE)", "signs": "agree"}, "rates": {"about": "By transition-state theory, at kT/h over the highest in free energy of the top and the two sides, with no tunnelling, diffusion or count of equivalent paths. Where two fragments meet, a constant is per site, and is to be multiplied by both coverages. The adsorbate's atoms vibrate harmonically on a rigid slab, with imaginary modes and those under 50 cm⁻¹ raised to that, which understates the entropy of what is loosely bound.", "°C": [200, 300, 400], "forward": {"rev-vdW-DF2_zero_point_change_to_the_top_eV": -0.12, "rev-vdW-DF2_prefactor_over_the_top_at_300_°C_per_s": "9.3e+12", "log10_rate_constant_per_s": {"rev-vdW-DF2": [11.9, 12.1, 12.3], "r²SCAN+rVV10": [11.8, 12.1, 12.3], "optB88-vdW": [11.5, 11.8, 12.1], "RPBE": [11.7, 12.0, 12.2], "range": [0.4, 0.3, 0.2], "range_without_RPBE": [0.4, 0.3, 0.2]}}, "backward": {"rev-vdW-DF2_zero_point_change_to_the_top_eV": -0.01, "rev-vdW-DF2_prefactor_over_the_top_at_300_°C_per_s": "1.0e+13", "log10_rate_constant_per_s": {"rev-vdW-DF2": [7.5, 8.5, 9.2], "r²SCAN+rVV10": [6.5, 7.7, 8.5], "optB88-vdW": [7.4, 8.4, 9.2], "RPBE": [7.6, 8.6, 9.3], "range": [1.1, 0.9, 0.8], "range_without_RPBE": [1.0, 0.8, 0.7]}}}, "in_rev-vdW-DF2": {"apart": {"CH2CHCC*": "C to 1 Al and 2 Ru; C to 1 Al and 1 Ru; C to 1 Ru; C to 2 Ru", "CHCHCC*": "C to 2 Al and 1 Ru (×2); C to 1 Ru; C to 1 Al and 2 Ru", "H*": "H to 2 Ru"}, "along_the_path": {"before": {"eV_against_the_top_on_the_structures_mesh": -0.2, "parting_C5–H7_Å": 1.16, "bonded": "C to 2 Al and 1 Ru (×2); C to 1 Ru; C to 1 Al and 2 Ru; H to 1 Ru"}, "top": {"eV_against_the_top_on_the_structures_mesh": 0.0, "parting_C5–H7_Å": 1.55, "bonded": "C to 2 Al and 1 Ru (×2); C to 1 Ru; C to 1 Al and 2 Ru; H to 1 Ru"}, "after": {"eV_against_the_top_on_the_structures_mesh": -0.59, "parting_C5–H7_Å": 2.87, "bonded": "C to 2 Al and 1 Ru (×2); C to 1 Ru; C to 1 Al and 2 Ru; H to 2 Ru"}}, "at_the_top": {"bonds_to_the_slab_Å": {"C1–Ru(s)": [1.9], "C1–Al(s)": [2.18, 2.29], "C2–Ru(s)": [2.16], "C2–Al(s)": [2.21, 2.54], "C3–Ru(s)": [2.19], "C5–Ru(s)": [2.12, 2.28], "C5–Al(s)": [2.42], "H7–Ru(s)": [1.68]}, "own_bonds_Å": {"C1–C2": 1.33, "C2–C3": 1.42, "C3–H4": 1.09, "C3–C5": 1.44, "C5–H6": 1.1}, "bader_charge_e": -1.56, "bader_charges_e": {"C1": -0.62, "C2": -0.59, "C3": -0.02, "H4": 0.07, "C5": -0.39, "H6": 0.03, "H7": -0.04}, "work_function_eV": {"clean": 4.91, "with_it": 4.57}, "d_band_centre_of_the_bonded_atoms_when_clean_eV": -0.83, "largest_move_of_a_slab_atom_Å": 0.17, "wavenumbers_cm-1": "775i 216 219 291 335 368 392 436 477 527 658 800 924 975 1090 1214 1297 1603 1783 2924 3047", "structure_Å": "C1 0.00 0.00 1.36; C2 -1.18 0.58 1.59; C3 -2.33 1.09 2.23; H4 -2.27 1.77 3.08; C5 -3.62 0.70 1.69; H6 -4.44 1.16 2.27; H7 -3.98 -0.80 1.80; Al(s) -1.41 -0.84 -0.08; Al(s) 0.36 1.79 -0.02; Ru(s) 1.22 -0.70 0.08; Ru(s) -2.29 1.72 0.13; Al(s) -4.89 1.78 -0.07; Ru(s) -3.97 -0.70 0.13"}}, "run_times": ["a search for a fragment's poses with the learned potential PET-MAD (71 atoms): 383 s on 16 vCPUs (Intel Xeon).", "a search for a step's saddles with the learned potential PET-MAD (71 atoms): 517 s on 16 vCPUs (AMD EPYC).", "rev-vdW-DF2 search for a saddle and its ends in our DFT code, with the learned potential PET-MAD choosing the steps, 2 runs (71 atoms): 338 to 379 s each on 16 vCPUs (AMD EPYC).", "rev-vdW-DF2 relaxation of a slab in our DFT code (64 atoms): 22 s on 16 vCPUs (AMD EPYC).", "rev-vdW-DF2 single point on a slab in our DFT code, with a search for lower electronic states, 3 runs (64 to 71 atoms): 40 to 566 s each on 16 vCPUs (AMD EPYC, Intel Xeon).", "r²SCAN+rVV10 single point on a slab in our DFT code, with a search for lower electronic states, 2 runs (64 to 71 atoms): 60 to 101 s each on 16 vCPUs (AMD EPYC).", "optB88-vdW single point on a slab in our DFT code, with a search for lower electronic states, 2 runs (64 to 71 atoms): 61 to 68 s each on 16 vCPUs (Intel Xeon).", "RPBE single point on a slab in our DFT code, with a search for lower electronic states, 2 runs (64 to 71 atoms): 22 to 45 s each on 16 vCPUs (Intel Xeon).", "searches for saddles and their ends with a learned potential, and not DFT (71 atoms): 16 s on one shared H100.", "rev-vdW-DF2 force constants of an adsorbate by finite differences in our DFT code, 2 runs (71 atoms): 168 to 352 s each on 16 vCPUs (AMD EPYC, Intel Xeon)."]}